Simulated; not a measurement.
{"series": "Exchange of hydroxide, oxide or water for H₄SiO₄, to give M(IV) with 2 × silicate, at a net charge of −2", "what_changes": "the element M", "about": "These values are gathered from the members' own records, and the series may have further members that aren't given here. A pair of members is compared in the methods that have both. The methods disagree on it if two put it in opposite orders, each by more than any stated margin, and it's otherwise too close to tell if one is within that margin. Signs are counted likewise. A percentage is null where the mean size is within the margin. Agreement between methods doesn't show that they're right.", "quantities": [{"quantity": "log₁₀ K of exchange, with 12 outer waters", "methods_and_checks": ["Single points in def2-TZVPD and SMD water, with any CCSD(T) in a local approximation (DLPNO) and near its basis limit, on B3LYP-D4's structures and vibrations of the lowest forms that a learned potential proposed, at 25 °C. Any CCSD(T) has ωB97M-V's outer waters. All methods share their arrangements, which scatter by about 6 kJ/mol a solute, so small differences between members may be chance. We found too few measured constants of this sort to check it. As a rough guide, this is the check of our binding constants. Against 553 binding constants that were measured, or follow from measured constants, ωB97M-V's values with 12 outer waters were 2.5 powers of ten off on average (50% of their mean size), with a mean error of +1.8.", {"for": ["Ti"], "about": "The local approximation can err more for a metal's oxo ions than for other species. On seven such reactions it was within 0.04 eV of canonical CCSD(T) for four, and off by 1.0, 2.2 and 2.3 powers of ten for the rest, the last being for HMnO₄'s pKa with no outer waters, which it puts at −2.0 against the canonical −4.3 (about 50% off)."}], "members": [{"member": "Si", "note": "[SiO(H₂SiO₄)(OH)₂]²⁻ + H₄SiO₄ ⇌ [SiO(H₂SiO₄)(H₃SiO₄)(OH)]²⁻ + H₂O.", "ωB97M-V": 4.9, "PBE0-D3(BJ)": 5.2, "r²SCAN-D4": 4.4, "CCSD(T)": 4.9}, {"member": "Ti", "note": "[Ti(H₃SiO₄)(OH)₅]²⁻ + H₄SiO₄ ⇌ [TiO(H₃SiO₄)₂(OH)₂]²⁻ + 2 H₂O.", "ωB97M-V": 1.1, "PBE0-D3(BJ)": 1.8, "r²SCAN-D4": -1.1}, {"member": "Ge", "note": "[Ge(H₂SiO₄)(OH)₄]²⁻ + H₄SiO₄ ⇌ [Ge(H₃SiO₄)₂(OH)₄]²⁻.", "ωB97M-V": 2.5, "PBE0-D3(BJ)": 0.5, "r²SCAN-D4": 0.9}, {"member": "Hf", "note": "[Hf(H₃SiO₄)(OH)₅]²⁻ + H₄SiO₄ ⇌ [Hf(H₃SiO₄)₂(OH)₄]²⁻ + H₂O.", "ωB97M-V": 5.3, "PBE0-D3(BJ)": 4.8, "r²SCAN-D4": 4.0}]}, {"quantity": "log₁₀ K of exchange, with no outer waters", "methods_and_checks": ["Single points in def2-TZVPD and SMD water, with any CCSD(T) in a local approximation (DLPNO) and near its basis limit, on B3LYP-D4's structures and vibrations of the lowest forms that a learned potential proposed, at 25 °C. Each species' form was chosen by ωB97M-V, allowing for outer waters, and so needn't be its lowest without them, or in another method. We found too few measured constants of this sort to check it. As a rough guide, this is the check of our binding constants. Against 553 binding constants that were measured, or follow from measured constants, ωB97M-V's values with no outer waters were 9.3 powers of ten off on average (185% of their mean size), with a mean error of +9.3.", {"for": ["Ti"], "about": "The local approximation can err more for a metal's oxo ions than for other species. On seven such reactions it was within 0.04 eV of canonical CCSD(T) for four, and off by 1.0, 2.2 and 2.3 powers of ten for the rest, the last being for HMnO₄'s pKa with no outer waters, which it puts at −2.0 against the canonical −4.3 (about 50% off)."}], "members": [{"member": "Si", "note": "[SiO(H₂SiO₄)(OH)₂]²⁻ + H₄SiO₄ ⇌ [SiO(H₂SiO₄)(H₃SiO₄)(OH)]²⁻ + H₂O.", "ωB97M-V": 6.9, "PBE0-D3(BJ)": 7.9, "r²SCAN-D4": 8.1, "LC-ωPBE-D3(BJ)": 7.6, "CCSD(T)": 6.9}, {"member": "Ti", "note": "[Ti(H₃SiO₄)(OH)₅]²⁻ + H₄SiO₄ ⇌ [TiO(H₃SiO₄)₂(OH)₂]²⁻ + 2 H₂O.", "ωB97M-V": 8.6, "PBE0-D3(BJ)": 9.5, "r²SCAN-D4": 7.8, "LC-ωPBE-D3(BJ)": 10.6}, {"member": "Ge", "note": "[Ge(H₂SiO₄)(OH)₄]²⁻ + H₄SiO₄ ⇌ [Ge(H₃SiO₄)₂(OH)₄]²⁻.", "PBE0-D3(BJ)": 4.3, "r²SCAN-D4": 5.7, "LC-ωPBE-D3(BJ)": 4.0}, {"member": "Hf", "note": "[Hf(H₃SiO₄)(OH)₅]²⁻ + H₄SiO₄ ⇌ [Hf(H₃SiO₄)₂(OH)₄]²⁻ + H₂O.", "ωB97M-V": 7.0, "PBE0-D3(BJ)": 7.6, "r²SCAN-D4": 7.6, "LC-ωPBE-D3(BJ)": 7.5}]}, {"quantity": "the product's shortest bond from the centre to that ligand, in Å", "methods_and_checks": ["B3LYP-D4 in C-PCM water, with no outer waters. Each species' form was chosen by ωB97M-V, allowing for outer waters, and so needn't be its lowest without them, or in another method."], "members": [{"member": "Si", "note": "In [SiO(H₂SiO₄)(H₃SiO₄)(OH)]²⁻.", "B3LYP-D4": 1.645}, {"member": "Ti", "note": "In [TiO(H₃SiO₄)₂(OH)₂]²⁻.", "B3LYP-D4": 2.01}, {"member": "Ge", "note": "In [Ge(H₃SiO₄)₂(OH)₄]²⁻.", "B3LYP-D4": 1.922}, {"member": "Hf", "note": "In [Hf(H₃SiO₄)₂(OH)₄]²⁻.", "B3LYP-D4": 2.114}]}]}